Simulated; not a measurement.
{"formula": "K3PrTm2Te6", "space_group": "C2/m", "property": "band gap", "method": {"name": "HSE06, without phonons or spin–orbit coupling, but for the values that name the coupling", "program": "our DFT code", "known_error": "In our tests on six semiconductors with 4f electrons in the core, HSE06's gap was narrower than the measured one, mostly an edge of absorption, by 0.35 eV on average and by up to 0.6."}, "notes": ["HSE06's band edges were sought on its k-mesh, at points where the ground state's bands lie at or near their edges, and where its own levels pointed to a narrower gap. So a place that symmetry doesn't fix is usually taken from those bands, and is only rough.", "Real 4f levels can lie within the gap, and absorb light below it.", "Coordinates of k are in the reciprocal axes of the conventional cell.", "The remaining notes are on the crystal's structure and ground state.", "Pr and Tm are calculated as trivalent, with their 4f electrons held in the core, so those moments and levels are left out. Their PAW files are pslibrary's, regenerated with an added f projector that was set by agreement with VASP.", "Tm's empty 4f level may really lie below the conduction band, and narrow the gap.", "The ground state's values with spin–orbit coupling are our DFT code's without it, plus the changes that VASP finds in r²SCAN, since our DFT code can't add it with our PAW files that hold 4f electrons in the core."], "caution": "The crystal's structure or ground state is in some doubt; see the notes after the results.", "values": {"band_gap_eV": 1.92, "gap_type": "indirect", "valence_top_at": "Γ", "conduction_bottom_at": "zone-boundary point k = (0.5, 0.5, −0.5)", "least_direct_gap_eV": 2.58, "least_direct_gap_at": "near k = (0, 0.84, 0)", "band_gap_with_spin_orbit_eV": 1.62, "least_direct_gap_with_spin_orbit_eV": 2.45}, "structure": {"cell": {"a": 7.753, "b": 13.433, "c": 8.506, "beta": 107.73}, "sites": [["K", "2a", 0, 0, 0], ["K", "4g", 0, 0.3375, 0], ["Pr", "2d", 0, 0.5, 0.5], ["Tm", "4h", 0, 0.1673, 0.5], ["Te", "4i", 0.2244, 0, 0.711], ["Te", "8j", 0.2439, 0.3271, 0.7127]], "relaxed_in": "r²SCAN+rVV10", "starting_structure": "a calculated one from the Alexandria database"}, "ground_state": {"method": "r²SCAN+rVV10", "program": "our DFT code", "energy_above_hull_meV_per_atom": 5, "band_gap_eV": 1.56, "band_gap_with_spin_orbit_eV": 1.26, "magnetic_order_without_4f_moments": "none"}, "notes_on_the_results": {"notes": ["The gap with spin–orbit coupling is HSE06's, less the 0.30 eV that the coupling takes from the gap in VASP's r²SCAN on this structure. That is only an estimate, and may be too wide, since VASP's band edges weren't searched for. The least direct gap with it is estimated in the same way. The coupling can't be added in our DFT code, since our PAW files with 4f electrons in the core are only scalar-relativistic.", "The remaining notes are on the crystal's structure and ground state.", "The ground state's band edges weren't searched for again with spin–orbit coupling, so its gap with that may be too wide."]}, "run_times": {"this_property": ["Our DFT code, HSE06 single point with band energies (12 atoms, 3×3×3 k-mesh, bands at 7 k-points): 7.0 min on 16 vCPUs (Intel Xeon)."]}}